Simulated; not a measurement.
{"formula": "Ca2SnRuO6", "space_group": "P2_1/c", "property": "refractive index and optical absorption", "method": {"name": "r²SCAN by independent particles, moved to HSE06's gap, without excitons, local fields, phonons or spin–orbit coupling", "program": "dft", "known_error": "We have no test on magnets, and in our tests on 54 other crystals with direct gaps over 1.2 eV, it missed the refractive index measured below the gap by 3% on average."}, "notes": ["Spin–orbit coupling, which is left out, may change the gap and this spectrum.", "The onsets share the error of HSE06's gap. In our one test on a magnet of a 4d or 5d metal HSE06's gap was about 2 eV wider than the measured one, and in 44 magnetic insulators of 3d metals it missed by 0.7 eV on average.", "Coordinates of k are in the reciprocal axes of the conventional cell.", "The remaining notes are on the crystal's structure and ground state.", "The magnetic orders were compared without spin–orbit coupling, which is strong on Ru, and can change which is lowest.", "r²SCAN can choose the wrong magnetic order, or give one to a crystal that really has none."], "caution": "Some of these results are doubtful; see the notes after them.", "structure": {"cell": {"a": 5.424, "b": 5.639, "c": 9.441, "beta": 124.23}, "sites": [["Ca", "4e", 0.2655, 0.0562, 0.7504], ["Sn", "2a", 0, 0, 0], ["Ru", "2d", 0.5, 0, 0.5], ["O", "4e", 0.1494, 0.0385, 0.2521], ["O", "4e", 0.2583, 0.6965, 0.0499], ["O", "4e", 0.3586, 0.2035, 0.0559]], "relaxed_in": "r²SCAN", "starting_structure": "a calculated one from the Alexandria database"}, "values": {"refractive_index_at_long_wavelengths": 2.25, "electronic_permittivity": 5.08, "refractive_index_at_589_nm": 2.94, "refractive_index_at_589_nm_by_polarisation": {"nearly perpendicular to the ab plane": 2.46, "at 3° from a": 2.8, "along b": 3.58}, "birefringence_at_long_wavelengths": 0.095, "birefringence_at_589_nm": 1.12, "abbe_number": null, "onset_of_direct_absorption_at_1_per_μm_eV": 2.04, "onset_above_band_gap_eV": 0.09, "onset_of_direct_absorption_at_10_per_μm_eV": 2.09, "direct_absorption_at_589_nm_per_μm": 12, "efficiency_of_an_ideal_solar_cell_0.5_μm_thick_by_direct_absorption_percent": 16.5}, "ground_state": {"method": "r²SCAN", "program": "dft", "energy_above_hull_meV_per_atom": 39, "magnetic_order": "antiferromagnetic"}, "notes_on_the_results": {"notes": ["Every transition is moved up by 1.47 eV, which makes the least direct gap 2.04 eV, as in HSE06. The band gap in HSE06 is 1.95 eV, and without phonons nothing is absorbed between the two.", "The transition across r²SCAN's least direct gap, at the zone-boundary point k = (0.5, 0, 0), is forbidden or nearly so: its Kane energy 2|p|²/m is under 0.01 eV. No transition at that point up to 3.0 eV higher has a mean Kane energy of 1 eV. But absorption is strong just above that gap, so the transition across the least direct gap doesn't describe the edge.", "The polarisations' onsets lie close together: their spread, from where one reaches 1 per μm to where all do, is 0.04 eV.", "Up to 9 eV, the mean ε₂, smoothed by 0.1 eV, has 5 peaks, of which the lowest in energy and the most prominent are 2.9 at 2.2 eV, 1.8 at 3.6 eV, 5.7 at 4.7 eV and 5.0 at 7.1 eV.", "Light of 589 nm lies above the direct gap, so the index there is the real part of a complex one, which we haven't tested and which can change fast with the wavelength. The mean index doesn't rise from 656 nm to 486, where it is 2.52 and 2.18, so it has no Abbe number.", "The mean indices, the absorption, its onsets and the efficiency are from n and k averaged over the three principal polarisations, whose permittivities are the eigenvalues of the complex tensor. The electronic permittivity is the mean of those eigenvalues in the static limit, and so needn't be the mean index squared. At 589 nm the three polarisations have indices of 2.47, 2.79 and 3.58, and coefficients 4πk/λ of 1.7, 6.6 and 29 per μm. Where the polarisations differ much, a real film or powder can be far from their mean, depending on its grains' size and orientation.", "Sunlight (AM1.5G) offers 15.7 mA/cm² above the band gap of 1.95 eV, of which a film 500 nm thick on a mirror, with no reflection at its front, absorbs 10.9 by direct transitions. With only the radiative loss of a perfect absorber with that gap, a film's efficiency would be 16.5%. That is as uncertain as the absorption near the edge.", "The shift exceeds the gap that it corrects, so the strength of the absorption near the edge is uncertain. Where that absorption is strong, the index is uncertain too, even at long wavelengths. In a magnet one shift for all transitions is crude, and those within an ion's own shell, which colour many such crystals, are missing.", "HSE06 can hold up moments and open a false gap in a compound of a 4d or 5d metal that is really a metal, as many ruthenates and molybdates are.", "The remaining notes are on the crystal's structure and ground state.", "Without a U, the gap in r²SCAN of a compound with moments on an open d shell can be several times too narrow."]}, "run_times": {"this_property": ["HSE06 single point with band energies (20 atoms, 36 k-points, bands at 8 k-points, spin-polarised): 72 s on 16 vCPUs (AMD EPYC).", "r²SCAN single point with independent-particle optics (20 atoms, 160 k-points, 171 bands, k·p interpolation between the k-points, spin-polarised): 86 s on 16 vCPUs (AMD EPYC).", "r²SCAN single point with independent-particle optics (20 atoms, 160 k-points, 1 k-point for the optics, 56 empty bands, spin-polarised): 66 s on 16 vCPUs (AMD EPYC).", "Together these used 60 vCPU-minutes."]}}